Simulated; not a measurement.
{"formula": "Ag3TcBr7", "space_group": "Cm", "property": "effective masses", "method": {"name": "r²SCAN+rVV10 without spin–orbit coupling or phonons, as the bare bands' conductivity masses, averaged over each edge's carriers at 300 K", "program": "The DFT code and BoltzTraP2 26.3.1"}, "notes": ["A carrier's mass is the harmonic mean over directions.", "The distance to the next band is the least at one k-point, among the states within 0.1 eV of the edge.", "The moments are held in their order, which a real crystal may have lost at 300 K. Another order, even of nearly the same energy, can halve or double a heavy mass.", "The remaining notes are on the crystal's structure and ground state.", "Without a U, the gap in r²SCAN+rVV10 of a compound with moments on an open d shell can be several times too narrow.", "r²SCAN+rVV10 can choose the wrong magnetic order, or give one to a crystal that really has none."], "caution": "Some of these results are doubtful; see the notes after them.", "structure": {"cell": {"a": 10.602, "b": 9.144, "c": 6.579, "beta": 103.08}, "sites": [["Ag", "2a", 0, 0, 0], ["Ag", "4b", 0.0124, 0.2233, 0.6249], ["Tc", "2a", 0.6202, 0, 0.2112], ["Br", "2a", 0.1643, 0, 0.7478], ["Br", "2a", 0.4749, 0, 0.4743], ["Br", "2a", 0.7405, 0, 0.928], ["Br", "4b", 0.2558, 0.3024, 0.4117], ["Br", "4b", 0.4671, 0.195, 0.0215]], "relaxed_in": "r²SCAN+rVV10", "starting_structure": "a calculated one from the Alexandria database"}, "values": {"electron_mass_mₑ": 7.5, "electron_masses_by_direction_mₑ": {"along b": 5.8, "at 23° from [101]": 7.9, "at 4° from [10−1]": 9.8}, "electron_density_of_states_mass_mₑ": 7.7, "effective_density_of_conduction_states_at_300_K_per_cm3": 5.4e+20, "distance_to_the_next_conduction_band_of_its_spin_eV": 0.01, "hole_mass_mₑ": 2.1, "hole_masses_by_direction_mₑ": {"along b": 1.0, "at 22° from [101]": 3.2, "at 5° from [10−1]": 5.7}, "hole_density_of_states_mass_mₑ": 4.7, "effective_density_of_valence_states_at_300_K_per_cm3": 2.5e+20, "distance_to_the_next_valence_band_of_its_spin_eV": 0.12}, "ground_state": {"method": "r²SCAN+rVV10", "program": "dft", "energy_above_hull_meV_per_atom": 76, "magnetic_order": "antiferromagnetic"}, "notes_on_the_results": {"notes": ["The gap of these bands, 1.16 eV, is well under HSE06's, 1.96, so their edges may be other states than the real ones, or have other shapes.", "The magnetic cell is twice as large as the crystal's primitive cell. That folds the bands, so the next band can be the same one, brought from another wavevector.", "The remaining notes are on the crystal's structure and ground state.", "The crystal's relaxation moved far from the starting structure."], "on_the_method": {"known_error": "We have no test on magnets or on bands as narrow as its electrons', whose masses depend strongly on the functional, and whose real carriers often hop as small polarons."}}, "run_times": {"this_property": ["r²SCAN+rVV10 single point with band energies, 8 runs (22 atoms, 72 k-points, spin-polarised): from 42 s (bands at 1 k-point) to 6.4 min (bands at 262 k-points) on 16 vCPUs, summing to 31 min.", "BoltzTraP2, band interpolation and Boltzmann transport (22 atoms, 14 bands, 476 irreducible k-points): 5 s on 4 vCPUs (Intel Xeon).", "Together these used 8.3 vCPU-hours."]}}